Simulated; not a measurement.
{"formula": "IrAs2", "space_group": "P2_1/c", "property": "relaxed structure and ground state", "method": {"name": "r²SCAN", "program": "ABINIT 10.8.3", "in_general": "The crystal is relaxed with density functional theory in ABINIT, a plane-wave PAW code, using r²SCAN, a meta-GGA functional, with spin. DFT starts from a learned potential's guess (PET-MAD or PET-OMat) where that lies near the starting structure, and from the starting structure too where the guess goes far. A few collinear magnetic orders are tried wherever a moment survives, and the relaxation keeps the starting symmetry unless such an order lowers it. All this is at 0 K, for perfectly ordered crystals, without zero-point energy, spin–orbit coupling, a Hubbard U or long-range dispersion forces. ABINIT's PAW files are the JTH set, which was made with PBE."}, "structure": {"cell": {"a": 6.091, "b": 6.097, "c": 6.191, "beta": 112.91}, "sites": [["Ir", "4e", 0.2277, 0.0004, 0.2087], ["As", "4e", 0.1616, 0.1291, 0.8161], ["As", "4e", 0.3455, 0.6254, 0.1266]], "relaxed_in": "r²SCAN", "starting_structure": "a measured one from the Crystallography Open Database", "before_relaxation": {"space_group": "P2_1/c", "cell": {"a": 6.055, "b": 6.072, "c": 6.159, "beta": 113.2}, "sites": [["Ir", "4e", 0.218, 0, 0.207], ["As", "4e", 0.162, 0.134, 0.818], ["As", "4e", 0.349, 0.625, 0.13]]}}, "values": {"volume_Å3_per_atom": 17.65, "density_g_per_cm3": 10.73, "formation_energy_eV_per_atom": -0.559, "band_gap_eV": 0.89, "least_direct_gap_eV": 1.18, "magnetic_order": "none"}, "measured": ["Measured at an unlisted temperature: a = 6.055 Å, b = 6.072 Å, c = 6.159 Å and β = 113.20° (Acta Chemica Scandinavica, 1971; COD 9009907). The relaxed volume is 1.8% larger. In the measured cell, the relaxed fractional coordinates put every atom within 0.06 Å of its measured place. One Ir atom's nearest Ir in the measured crystal lies at 2.86 Å, and in the relaxed one those two lie 2.96 Å apart. Either the calculation or the measurement may be at fault, since published coordinates are often much less sure than the cell."], "notes_on_the_results": {"notes": ["Relaxed IrAs₂: space group P2_1/c, 12 atoms in the primitive cell, 17.65 Å³ per atom, 10.73 g/cm³", "Neighbours: Ir has 6 As at 2.43 to 2.52 Å and 1 Ir at 2.96 Å [IrAs₆ octahedron, angles 81 to 105°]. As1 has 3 Ir (2 at 2.43 and 1 at 2.45 Å) and 1 As at 2.46 Å. As2 has 1 As at 2.46 Å and 3 Ir (2 at 2.51 and 1 at 2.52 Å).", "Formation energy: −0.559 eV per atom, from fcc Ir (space group Fm-3m) and black As (space group Cmce, not its usual form).", "Magnetism: no moments survive from a start with parallel spins.", "Band gap (r²SCAN): 0.89 eV, indirect, from the zone-boundary point k = (0.5, 0, 0) to Γ. The least direct gap is 1.18 eV, at a point near k = (0.43, 0.49, −0.54). Here k is in the reciprocal axes of the conventional cell."]}, "run_times": {"this_calculation": ["ABINIT, r²SCAN single point, 2 runs (12 atoms): 4.3 min (96 k-points) and 5.1 min (3×3×3 k-mesh, spin-polarised, light settings) on 16 vCPUs (AMD EPYC).", "The learned potential PET-OMat, finite-difference Hessian to precondition DFT's relaxation (12 atoms): 11 s on 4 vCPUs (AMD EPYC).", "ABINIT, r²SCAN relaxation (12 atoms, 3×3×3 k-mesh, 3 steps): 8.2 min on 16 vCPUs (AMD EPYC).", "ABINIT, r²SCAN single point with band energies (12 atoms, 96 k-points, bands at 350 k-points): 12 min on 16 vCPUs (AMD EPYC).", "Together these used 8.1 vCPU-hours."]}}